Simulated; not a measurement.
{"material": "amorphous Pr₀.₈Al₀.₂O₁.₅ on 4H-SiC", "family": "amorphous insulators on GaN and silicon carbide", "design": {"channel": "4H-SiC", "host": "Pr", "guest": "Al", "share": 0.2, "nitrogen": 0}, "what": "one periodic stack of amorphous Pr₀.₈Al₀.₂O₁.₅ and 4H-SiC(0001), with two interfaces", "formula": "Al7Pr29C120H24O66Si120", "method": "Quenched from the melt with the learned potential PET-MAD, and partly relaxed in r²SCAN (our DFT code) with the channel's inner planes held. The barriers use this stack's line-up, HSE06 edges for the channel, and dielectric-dependent PBE0 edges for the vibrating glass. The channel is two mirrored halves, whose backs are capped with hydrogen and face each other across a gap.", "check_against_measurements": {"summary": "Barriers for holes were compared with 18 photoemission values from three groups, mostly of simple oxides on GaN. A change of insulator within one group's values was 0.63 eV off, against 1.03 eV for predicting no change, but among the metal oxides alone it was hardly better than predicting no change. Barriers for electrons failed the same check (1.6 eV off, no better than no change), and oxynitrides, the interface's own dipole and the other properties are unchecked.", "properties": {"barrier for holes": {"bar": "missed, with an error in a change of 0.63 eV, where 0.5 was allowed and predicting no change gives 1.03", "least_change_taken_as_resolved": "0.65 eV"}}, "failed": {"barrier for electrons": "an error in a change of 1.63 eV, against a bar of 0.50 and 1.60 for predicting no change"}}, "known_limit": "Against 12 measured cases on GaN and SiC, ten of this method's conduction edges were within about 0.8 eV, as often high as low. MgO's was about 3 eV too low, and that of an oxide of Al and Ti 1.5 eV too high. So a change in the barrier for electrons between insulators was no better than predicting none. Where our DFT code holds a lanthanide's 4f shell in the core, it uses pslibrary's PAW files with an added f projector. That projector was set by agreement with VASP, so a repeat in VASP isn't wholly independent.", "caveats": ["The learned potential treated Pr as La. DFT has Pr with its 4f shell in the core, so the edges leave out any 4f levels.", "By our own rule, a cell is partly crystallised if its cations' strongest Bragg peak is over half a perfect crystal's. Glassy ones have 0.15 to 0.4 of it, and some lie between.", "The hybrid's gaps of these glasses can miss those of real films by about 2 eV either way. Silica's is 9.9 eV against a measured 8.9 (Afanas'ev and Stesmans, 2000), and MgO's barriers on GaN are 2.3 eV for holes and 0.1 for electrons, against a measured 1.2 and 2.8 (Supardan and colleagues, 2019)."], "quench_ps": 13.8, "partly_crystallised": false, "strongest_bragg_peak_of_the_cations": 0.301, "barriers_ev": {"electrons": 0.722, "holes": 1.389}, "r2scan_gap_at_one_k_point_ev": 1.225, "largest_force_left_ev_angstrom": 0.22, "structure_from_learned_potential": {"lattice_angstrom": [[9.228, 5.328, 0.0], [-9.228, 5.328, 0.0], [0.0, 0.0, 46.572]], "sites_fractional": [["Si", 0.9989, 0.4994, 0.5881], ["Si", 0.173, 0.8407, 0.5878], ["Si", 0.0034, 0.0008, 0.5854], ["Si", 0.1615, 0.3279, 0.589], ["Si", 0.3323, 0.6633, 0.5911], ["Si", 0.333, 0.1705, 0.5888], ["Si", 0.4999, 0.5013, 0.5897], ["Si", 0.6721, 0.8372, 0.5908], ["Si", 0.4978, 0.9994, 0.5895], ["Si", 0.6662, 0.3346, 0.5891], ["Si", 0.8345, 0.667, 0.5898], ["Si", 0.8318, 0.1694, 0.5882], ["C", 0.1676, 0.6674, 0.5759], ["C", 0.3364, 0.0053, 0.5742], ["C", 0.1679, 0.1682, 0.5737], ["C", 0.3306, 0.4971, 0.576], ["C", 0.5007, 0.8317, 0.5766], ["C", 0.5017, 0.3362, 0.5754], ["C", 0.6683, 0.6689, 0.5762], ["C", 0.8341, 0.0033, 0.5752], ["C", 0.6652, 0.1671, 0.5753], ["C", 0.8329, 0.5006, 0.5749], ["C", 0.0004, 0.8317, 0.5747], ["C", 0.999, 0.3335, 0.5746], ["Si", 0.1672, 0.6667, 0.5349], ["Si", 0.3342, 0.0012, 0.5343], ["Si", 0.1668, 0.1668, 0.5339], ["Si", 0.3328, 0.4996, 0.5351], ["Si", 0.5, 0.8326, 0.5354], ["Si", 0.5004, 0.3339, 0.5348], ["Si", 0.6667, 0.6671, 0.5352], ["Si", 0.8334, 0.0004, 0.5344], ["Si", 0.6661, 0.1667, 0.5346], ["Si", 0.833, 0.5001, 0.5345], ["Si", 0.9999, 0.833, 0.5343], ["Si", 0.9999, 0.3334, 0.5343], ["C", 0.1667, 0.5, 0.521], ["C", 0.3333, 0.8333, 0.521], ["C", 0.1667, 1.0, 0.521], ["C", 0.3333, 0.3333, 0.521], ["C", 0.5, 0.6667, 0.521], ["C", 0.5, 0.1667, 0.521], ["C", 0.6667, 0.5, 0.521], ["C", 0.8333, 0.8333, 0.521], ["C", 0.6667, 1.0, 0.521], ["C", 0.8333, 0.3333, 0.521], ["C", 0.0, 0.6667, 0.521], ["C", 0.0, 0.1667, 0.521], ["Si", 0.1667, 0.5, 0.4803], ["Si", 0.3333, 0.8333, 0.4803], ["Si", 0.1667, 1.0, 0.4803], ["Si", 0.3333, 0.3333, 0.4803], ["Si", 0.5, 0.6667, 0.4803], ["Si", 0.5, 0.1667, 0.4803], ["Si", 0.6667, 0.5, 0.4803], ["Si", 0.8333, 0.8333, 0.4803], ["Si", 0.6667, 1.0, 0.4803], ["Si", 0.8333, 0.3333, 0.4803], ["Si", 0.0, 0.6667, 0.4803], ["Si", 0.0, 0.1667, 0.4803], ["C", 0.1667, 0.6667, 0.4668], ["C", 0.3333, 0.0, 0.4668], ["C", 0.1667, 0.1667, 0.4668], ["C", 0.3333, 0.5, 0.4668], ["C", 0.5, 0.8333, 0.4668], ["C", 0.5, 0.3333, 0.4668], ["C", 0.6667, 0.6667, 0.4668], ["C", 0.8333, 0.0, 0.4668], ["C", 0.6667, 0.1667, 0.4668], ["C", 0.8333, 0.5, 0.4668], ["C", 0.0, 0.8333, 0.4668], ["C", 0.0, 0.3333, 0.4668], ["Si", 0.1667, 0.6667, 0.4262], ["Si", 0.3333, 0.0, 0.4262], ["Si", 0.1667, 0.1667, 0.4262], ["Si", 0.3333, 0.5, 0.4262], ["Si", 0.5, 0.8333, 0.4262], ["Si", 0.5, 0.3333, 0.4262], ["Si", 0.6667, 0.6667, 0.4262], ["Si", 0.8333, 0.0, 0.4262], ["Si", 0.6667, 0.1667, 0.4262], ["Si", 0.8333, 0.5, 0.4262], ["Si", 0.0, 0.8333, 0.4262], ["Si", 0.0, 0.3333, 0.4262], ["C", 1.0, 0.5, 0.4128], ["C", 0.1667, 0.8333, 0.4128], ["C", 0.0, 0.0, 0.4128], ["C", 0.1667, 0.3333, 0.4128], ["C", 0.3333, 0.6667, 0.4128], ["C", 0.3333, 0.1667, 0.4128], ["C", 0.5, 0.5, 0.4128], ["C", 0.6667, 0.8333, 0.4128], ["C", 0.5, 1.0, 0.4128], ["C", 0.6667, 0.3333, 0.4128], ["C", 0.8333, 0.6667, 0.4128], ["C", 0.8333, 0.1667, 0.4128], ["Si", 1.0, 0.5, 0.3722], ["Si", 0.1667, 0.8333, 0.3722], ["Si", 0.0, 0.0, 0.3722], ["Si", 0.1667, 0.3333, 0.3722], ["Si", 0.3333, 0.6667, 0.3722], ["Si", 0.3333, 0.1667, 0.3722], ["Si", 0.5, 0.5, 0.3722], ["Si", 0.6667, 0.8333, 0.3722], ["Si", 0.5, 1.0, 0.3722], ["Si", 0.6667, 0.3333, 0.3722], ["Si", 0.8333, 0.6667, 0.3722], ["Si", 0.8333, 0.1667, 0.3722], ["C", 0.1667, 0.6667, 0.3586], ["C", 0.3333, 0.0, 0.3586], ["C", 0.1667, 0.1667, 0.3586], ["C", 0.3333, 0.5, 0.3586], ["C", 0.5, 0.8333, 0.3586], ["C", 0.5, 0.3333, 0.3586], ["C", 0.6667, 0.6667, 0.3586], ["C", 0.8333, 0.0, 0.3586], ["C", 0.6667, 0.1667, 0.3586], ["C", 0.8333, 0.5, 0.3586], ["C", 0.0, 0.8333, 0.3586], ["C", 0.0, 0.3333, 0.3586], ["H", 0.1667, 0.6667, 0.3357], ["H", 0.3333, 0.0, 0.3357], ["H", 0.1667, 0.1667, 0.3357], ["H", 0.3333, 0.5, 0.3357], ["H", 0.5, 0.8333, 0.3357], ["H", 0.5, 0.3333, 0.3357], ["H", 0.6667, 0.6667, 0.3357], ["H", 0.8333, 0.0, 0.3357], ["H", 0.6667, 0.1667, 0.3357], ["H", 0.8333, 0.5, 0.3357], ["H", 0.0, 0.8333, 0.3357], ["H", 0.0, 0.3333, 0.3357], ["Si", 0.0008, 0.4986, 0.9992], ["Si", 0.1647, 0.831, 0.0], ["Si", 0.0012, 0.9993, 0.0022], ["Si", 0.1704, 0.3378, 0.0039], ["Si", 0.333, 0.6688, 0.9986], ["Si", 0.3385, 0.1737, 0.9998], ["Si", 0.5036, 0.5036, 0.9987], ["Si", 0.6678, 0.8344, 0.9992], ["Si", 0.5092, 0.0044, 0.9983], ["Si", 0.6684, 0.3352, 0.9987], ["Si", 0.8354, 0.6708, 0.9988], ["Si", 0.8413, 0.1674, 0.9997], ["C", 0.1664, 0.6657, 0.0133], ["C", 0.3366, 0.0019, 0.0118], ["C", 0.1688, 0.1674, 0.0141], ["C", 0.3383, 0.5049, 0.0135], ["C", 0.5017, 0.8346, 0.0125], ["C", 0.5037, 0.3373, 0.0135], ["C", 0.6693, 0.6689, 0.0131], ["C", 0.8341, 0.9996, 0.0142], ["C", 0.6733, 0.1704, 0.0128], ["C", 0.8352, 0.5031, 0.0122], ["C", 0.0008, 0.833, 0.0143], ["C", 0.0017, 0.3354, 0.0144], ["Si", 0.1666, 0.6664, 0.0538], ["Si", 0.3343, 0.0004, 0.0532], ["Si", 0.1672, 0.1671, 0.0546], ["Si", 0.3342, 0.501, 0.0541], ["Si", 0.5003, 0.8336, 0.0534], ["Si", 0.501, 0.3342, 0.0538], ["Si", 0.6672, 0.6669, 0.0537], ["Si", 0.8327, 0.9996, 0.0543], ["Si", 0.6677, 0.1673, 0.0535], ["Si", 0.8334, 0.5008, 0.0534], ["Si", 0.9997, 0.8326, 0.0544], ["Si", 0.0002, 0.3339, 0.0546], ["C", 0.1667, 0.5, 0.0675], ["C", 0.3333, 0.8333, 0.0675], ["C", 0.1667, 1.0, 0.0675], ["C", 0.3333, 0.3333, 0.0675], ["C", 0.5, 0.6667, 0.0675], ["C", 0.5, 0.1667, 0.0675], ["C", 0.6667, 0.5, 0.0675], ["C", 0.8333, 0.8333, 0.0675], ["C", 0.6667, 1.0, 0.0675], ["C", 0.8333, 0.3333, 0.0675], ["C", 0.0, 0.6667, 0.0675], ["C", 0.0, 0.1667, 0.0675], ["Si", 0.1667, 0.5, 0.1081], ["Si", 0.3333, 0.8333, 0.1081], ["Si", 0.1667, 1.0, 0.1081], ["Si", 0.3333, 0.3333, 0.1081], ["Si", 0.5, 0.6667, 0.1081], ["Si", 0.5, 0.1667, 0.1081], ["Si", 0.6667, 0.5, 0.1081], ["Si", 0.8333, 0.8333, 0.1081], ["Si", 0.6667, 1.0, 0.1081], ["Si", 0.8333, 0.3333, 0.1081], ["Si", 0.0, 0.6667, 0.1081], ["Si", 0.0, 0.1667, 0.1081], ["C", 0.1667, 0.6667, 0.1217], ["C", 0.3333, 0.0, 0.1217], ["C", 0.1667, 0.1667, 0.1217], ["C", 0.3333, 0.5, 0.1217], ["C", 0.5, 0.8333, 0.1217], ["C", 0.5, 0.3333, 0.1217], ["C", 0.6667, 0.6667, 0.1217], ["C", 0.8333, 0.0, 0.1217], ["C", 0.6667, 0.1667, 0.1217], ["C", 0.8333, 0.5, 0.1217], ["C", 0.0, 0.8333, 0.1217], ["C", 0.0, 0.3333, 0.1217], ["Si", 0.1667, 0.6667, 0.1622], ["Si", 0.3333, 0.0, 0.1622], ["Si", 0.1667, 0.1667, 0.1622], ["Si", 0.3333, 0.5, 0.1622], ["Si", 0.5, 0.8333, 0.1622], ["Si", 0.5, 0.3333, 0.1622], ["Si", 0.6667, 0.6667, 0.1622], ["Si", 0.8333, 0.0, 0.1622], ["Si", 0.6667, 0.1667, 0.1622], ["Si", 0.8333, 0.5, 0.1622], ["Si", 0.0, 0.8333, 0.1622], ["Si", 0.0, 0.3333, 0.1622], ["C", 1.0, 0.5, 0.1756], ["C", 0.1667, 0.8333, 0.1756], ["C", 0.0, 0.0, 0.1756], ["C", 0.1667, 0.3333, 0.1756], ["C", 0.3333, 0.6667, 0.1756], ["C", 0.3333, 0.1667, 0.1756], ["C", 0.5, 0.5, 0.1756], ["C", 0.6667, 0.8333, 0.1756], ["C", 0.5, 1.0, 0.1756], ["C", 0.6667, 0.3333, 0.1756], ["C", 0.8333, 0.6667, 0.1756], ["C", 0.8333, 0.1667, 0.1756], ["Si", 1.0, 0.5, 0.2163], ["Si", 0.1667, 0.8333, 0.2163], ["Si", 0.0, 0.0, 0.2163], ["Si", 0.1667, 0.3333, 0.2163], ["Si", 0.3333, 0.6667, 0.2163], ["Si", 0.3333, 0.1667, 0.2163], ["Si", 0.5, 0.5, 0.2163], ["Si", 0.6667, 0.8333, 0.2163], ["Si", 0.5, 1.0, 0.2163], ["Si", 0.6667, 0.3333, 0.2163], ["Si", 0.8333, 0.6667, 0.2163], ["Si", 0.8333, 0.1667, 0.2163], ["C", 0.1667, 0.6667, 0.2298], ["C", 0.3333, 0.0, 0.2298], ["C", 0.1667, 0.1667, 0.2298], ["C", 0.3333, 0.5, 0.2298], ["C", 0.5, 0.8333, 0.2298], ["C", 0.5, 0.3333, 0.2298], ["C", 0.6667, 0.6667, 0.2298], ["C", 0.8333, 0.0, 0.2298], ["C", 0.6667, 0.1667, 0.2298], ["C", 0.8333, 0.5, 0.2298], ["C", 0.0, 0.8333, 0.2298], ["C", 0.0, 0.3333, 0.2298], ["H", 0.1667, 0.6667, 0.2528], ["H", 0.3333, 0.0, 0.2528], ["H", 0.1667, 0.1667, 0.2528], ["H", 0.3333, 0.5, 0.2528], ["H", 0.5, 0.8333, 0.2528], ["H", 0.5, 0.3333, 0.2528], ["H", 0.6667, 0.6667, 0.2528], ["H", 0.8333, 0.0, 0.2528], ["H", 0.6667, 0.1667, 0.2528], ["H", 0.8333, 0.5, 0.2528], ["H", 0.0, 0.8333, 0.2528], ["H", 0.0, 0.3333, 0.2528], ["Pr", 0.0503, 0.6973, 0.6546], ["O", 0.8415, 0.3612, 0.6766], ["O", 0.8328, 0.1802, 0.624], ["O", 0.1861, 0.8584, 0.6221], ["Pr", 0.1953, 0.7108, 0.8516], ["O", 0.4602, 0.8528, 0.8359], ["O", 0.3282, 0.6515, 0.626], ["Pr", 0.0055, 0.9092, 0.7132], ["O", 0.3365, 0.1891, 0.9651], ["O", 0.9833, 0.4834, 0.6235], ["O", 0.9728, 0.2609, 0.801], ["O", 0.5199, 0.4138, 0.851], ["Pr", 0.4139, 0.2548, 0.7333], ["O", 0.2655, 0.7881, 0.6809], ["Al", 0.2871, 0.8483, 0.7168], ["O", 0.7723, 0.9393, 0.7063], ["Pr", 0.3466, 0.2562, 0.8211], ["O", 0.3067, 0.0367, 0.8494], ["O", 0.7855, 0.4716, 0.9072], ["O", 0.6715, 0.3197, 0.7339], ["Pr", 0.5271, 0.063, 0.8629], ["O", 0.8437, 0.6941, 0.9629], ["O", 0.693, 0.0712, 0.7659], ["Pr", 0.5313, 0.3829, 0.927], ["O", 0.9969, 0.9939, 0.9671], ["O", 0.2204, 0.1116, 0.9153], ["Pr", 0.4492, 0.8898, 0.7843], ["O", 0.4658, 0.2116, 0.7824], ["O", 0.5222, 0.6316, 0.6838], ["Pr", 0.9313, 0.25, 0.8507], ["O", 0.6824, 0.8372, 0.964], ["Pr", 0.3608, 0.0666, 0.6602], ["O", 0.2023, 0.7061, 0.7984], ["Pr", 0.0089, 0.7456, 0.7811], ["O", 0.325, 0.183, 0.623], ["O", 0.1125, 0.7533, 0.735], ["Pr", 0.9098, 0.5, 0.7213], ["O", 0.8499, 0.8044, 0.7532], ["Al", 0.7602, 0.9165, 0.8876], ["O", 0.044, 0.3204, 0.9026], ["Pr", 0.5932, 0.7333, 0.7321], ["O", 0.331, 0.4212, 0.9142], ["Pr", 0.964, 0.064, 0.6479], ["O", 0.0061, 0.9442, 0.8075], ["Pr", 0.7164, 0.2838, 0.7845], ["O", 0.8664, 0.6549, 0.6918], ["O", 0.2394, 0.779, 0.9048], ["Pr", 0.5095, 0.6452, 0.8338], ["O", 0.326, 0.6668, 0.9642], ["O", 0.9925, 0.4839, 0.9643], ["Al", 0.1183, 0.2788, 0.7226], ["O", 0.6023, 0.7495, 0.8871], ["O", 0.1007, 0.2327, 0.6857], ["Pr", 0.3094, 0.421, 0.6608], ["O", 0.8696, 0.1719, 0.9653], ["O", 0.1693, 0.2514, 0.8589], ["O", 0.4293, 0.8344, 0.7335], ["O", 0.6656, 0.3359, 0.9638], ["Pr", 0.1617, 0.4705, 0.7787], ["Al", 0.8896, 0.8314, 0.8345], ["Pr", 0.7705, 0.5003, 0.8562], ["O", 0.2924, 0.4129, 0.735], ["O", 0.9906, 0.327, 0.7348], ["O", 0.8419, 0.6649, 0.6247], ["O", 0.9114, 0.5066, 0.7732], ["O", 0.4452, 0.3175, 0.682], ["O", 0.491, 0.997, 0.624], ["Pr", 0.8999, 0.0405, 0.7754], ["O", 0.5047, 0.5095, 0.9642], ["Al", 0.8294, 0.3301, 0.64], ["Al", 0.2177, 0.3932, 0.884], ["O", 0.7346, 0.0691, 0.8895], ["O", 0.5007, 0.5024, 0.6246], ["Pr", 0.7219, 0.1325, 0.7124], ["O", 0.1477, 0.818, 0.9653], ["Pr", 0.1132, 0.016, 0.875], ["O", 0.5541, 0.0429, 0.6803], ["O", 0.8795, 0.9113, 0.914], ["Al", 0.8419, 0.8537, 0.9494], ["Pr", 0.5079, 0.8293, 0.6577], ["O", 0.9882, 0.4873, 0.8523], ["O", 0.5347, 0.7423, 0.7818], ["Pr", 0.661, 0.524, 0.6621], ["Pr", 0.3347, 0.9937, 0.936], ["O", 0.3217, 0.4526, 0.8077], ["O", 0.9861, 0.7652, 0.8557], ["O", 0.1396, 0.3013, 0.6237], ["O", 0.7057, 0.251, 0.8371], ["O", 0.8615, 0.954, 0.8553], ["O", 0.5348, 0.1698, 0.9089], ["O", 0.0725, 0.9441, 0.6659], ["Pr", 0.4154, 0.6764, 0.9193], ["Pr", 0.7634, 0.232, 0.9289], ["O", 0.2973, 0.5702, 0.8705], ["O", 0.5262, 0.0145, 0.9636], ["O", 0.3011, 0.0233, 0.7157], ["O", 0.0919, 0.1235, 0.743], ["Pr", 0.1232, 0.2258, 0.9415], ["Pr", 0.0059, 0.6344, 0.9299], ["O", 0.7432, 0.6701, 0.8237], ["O", 0.6792, 0.3378, 0.6247], ["O", 0.6978, 0.858, 0.6256]]}, "structure_after_r2scan": {"lattice_angstrom": [[9.228, 5.328, 0.0], [-9.228, 5.328, 0.0], [0.0, 0.0, 46.572]], "sites_fractional": [["Si", 0.9984, 0.4985, 0.5878], ["Si", 0.1729, 0.8384, 0.5881], ["Si", 0.0023, 0.9992, 0.5797], ["Si", 0.1597, 0.3263, 0.5906], ["Si", 0.3302, 0.6612, 0.5909], ["Si", 0.3342, 0.1676, 0.5893], ["Si", 0.4963, 0.4974, 0.5905], ["Si", 0.6667, 0.8316, 0.5904], ["Si", 0.4967, 0.9959, 0.5899], ["Si", 0.6655, 0.3325, 0.5887], ["Si", 0.8301, 0.6627, 0.5897], ["Si", 0.8313, 0.1691, 0.5886], ["C", 0.1662, 0.6664, 0.5758], ["C", 0.3357, 0.0027, 0.5745], ["C", 0.1676, 0.1666, 0.5743], ["C", 0.3286, 0.4943, 0.5765], ["C", 0.4994, 0.8299, 0.5762], ["C", 0.5004, 0.334, 0.5756], ["C", 0.6652, 0.6655, 0.5763], ["C", 0.8334, 0.0009, 0.5759], ["C", 0.6641, 0.1642, 0.5754], ["C", 0.8321, 0.4992, 0.5747], ["C", 0.9988, 0.83, 0.5751], ["C", 0.9985, 0.3319, 0.5749], ["Si", 0.1673, 0.6665, 0.535], ["Si", 0.3348, 0.0008, 0.5346], ["Si", 0.1679, 0.1677, 0.5336], ["Si", 0.3322, 0.499, 0.5356], ["Si", 0.4993, 0.8317, 0.5355], ["Si", 0.5005, 0.3335, 0.535], ["Si", 0.6652, 0.6654, 0.5353], ["Si", 0.8326, 0.0003, 0.5338], ["Si", 0.6658, 0.1665, 0.5349], ["Si", 0.8324, 0.4996, 0.5346], ["Si", 0.9997, 0.8318, 0.5337], ["Si", 0.0001, 0.3337, 0.5346], ["C", 0.1667, 0.5, 0.521], ["C", 0.3333, 0.8333, 0.521], ["C", 0.1667, 1.0, 0.521], ["C", 0.3333, 0.3333, 0.521], ["C", 0.5, 0.6667, 0.521], ["C", 0.5, 0.1667, 0.521], ["C", 0.6667, 0.5, 0.521], ["C", 0.8333, 0.8333, 0.521], ["C", 0.6667, 1.0, 0.521], ["C", 0.8333, 0.3333, 0.521], ["C", 0.0, 0.6667, 0.521], ["C", 0.0, 0.1667, 0.521], ["Si", 0.1667, 0.5, 0.4803], ["Si", 0.3333, 0.8333, 0.4803], ["Si", 0.1667, 1.0, 0.4803], ["Si", 0.3333, 0.3333, 0.4803], ["Si", 0.5, 0.6667, 0.4803], ["Si", 0.5, 0.1667, 0.4803], ["Si", 0.6667, 0.5, 0.4803], ["Si", 0.8333, 0.8333, 0.4803], ["Si", 0.6667, 1.0, 0.4803], ["Si", 0.8333, 0.3333, 0.4803], ["Si", 0.0, 0.6667, 0.4803], ["Si", 0.0, 0.1667, 0.4803], ["C", 0.1667, 0.6667, 0.4668], ["C", 0.3333, 0.0, 0.4668], ["C", 0.1667, 0.1667, 0.4668], ["C", 0.3333, 0.5, 0.4668], ["C", 0.5, 0.8333, 0.4668], ["C", 0.5, 0.3333, 0.4668], ["C", 0.6667, 0.6667, 0.4668], ["C", 0.8333, 0.0, 0.4668], ["C", 0.6667, 0.1667, 0.4668], ["C", 0.8333, 0.5, 0.4668], ["C", 0.0, 0.8333, 0.4668], ["C", 0.0, 0.3333, 0.4668], ["Si", 0.1667, 0.6667, 0.4262], ["Si", 0.3333, 0.0, 0.4262], ["Si", 0.1667, 0.1667, 0.4262], ["Si", 0.3333, 0.5, 0.4262], ["Si", 0.5, 0.8333, 0.4262], ["Si", 0.5, 0.3333, 0.4262], ["Si", 0.6667, 0.6667, 0.4262], ["Si", 0.8333, 0.0, 0.4262], ["Si", 0.6667, 0.1667, 0.4262], ["Si", 0.8333, 0.5, 0.4262], ["Si", 0.0, 0.8333, 0.4262], ["Si", 0.0, 0.3333, 0.4262], ["C", 1.0, 0.5, 0.4128], ["C", 0.1667, 0.8333, 0.4128], ["C", 0.0, 0.0, 0.4128], ["C", 0.1667, 0.3333, 0.4128], ["C", 0.3333, 0.6667, 0.4128], ["C", 0.3333, 0.1667, 0.4128], ["C", 0.5, 0.5, 0.4128], ["C", 0.6667, 0.8333, 0.4128], ["C", 0.5, 1.0, 0.4128], ["C", 0.6667, 0.3333, 0.4128], ["C", 0.8333, 0.6667, 0.4128], ["C", 0.8333, 0.1667, 0.4128], ["Si", 1.0, 0.5, 0.3722], ["Si", 0.1667, 0.8333, 0.3722], ["Si", 0.0, 0.0, 0.3722], ["Si", 0.1667, 0.3333, 0.3722], ["Si", 0.3333, 0.6667, 0.3722], ["Si", 0.3333, 0.1667, 0.3722], ["Si", 0.5, 0.5, 0.3722], ["Si", 0.6667, 0.8333, 0.3722], ["Si", 0.5, 1.0, 0.3722], ["Si", 0.6667, 0.3333, 0.3722], ["Si", 0.8333, 0.6667, 0.3722], ["Si", 0.8333, 0.1667, 0.3722], ["C", 0.1667, 0.6667, 0.3586], ["C", 0.3333, 0.0, 0.3586], ["C", 0.1667, 0.1667, 0.3586], ["C", 0.3333, 0.5, 0.3586], ["C", 0.5, 0.8333, 0.3586], ["C", 0.5, 0.3333, 0.3586], ["C", 0.6667, 0.6667, 0.3586], ["C", 0.8333, 0.0, 0.3586], ["C", 0.6667, 0.1667, 0.3586], ["C", 0.8333, 0.5, 0.3586], ["C", 0.0, 0.8333, 0.3586], ["C", 0.0, 0.3333, 0.3586], ["H", 0.1667, 0.6667, 0.3357], ["H", 0.3333, 0.0, 0.3357], ["H", 0.1667, 0.1667, 0.3357], ["H", 0.3333, 0.5, 0.3357], ["H", 0.5, 0.8333, 0.3357], ["H", 0.5, 0.3333, 0.3357], ["H", 0.6667, 0.6667, 0.3357], ["H", 0.8333, 0.0, 0.3357], ["H", 0.6667, 0.1667, 0.3357], ["H", 0.8333, 0.5, 0.3357], ["H", 0.0, 0.8333, 0.3357], ["H", 0.0, 0.3333, 0.3357], ["Si", 0.0, 0.5002, 0.9985], ["Si", 0.1624, 0.8298, 0.9999], ["Si", 0.9961, 0.9954, 0.0021], ["Si", 0.1688, 0.3377, 0.009], ["Si", 0.3316, 0.6696, 0.9981], ["Si", 0.3381, 0.1723, 0.9987], ["Si", 0.5028, 0.5016, 0.9979], ["Si", 0.6648, 0.8328, 0.9993], ["Si", 0.5074, 0.0036, 0.9979], ["Si", 0.6672, 0.3339, 0.998], ["Si", 0.8331, 0.6693, 0.9989], ["Si", 0.839, 0.1647, 0.9992], ["C", 0.1653, 0.6653, 0.0132], ["C", 0.3347, 0.0014, 0.0115], ["C", 0.1668, 0.1671, 0.0129], ["C", 0.337, 0.5039, 0.013], ["C", 0.4997, 0.8341, 0.0125], ["C", 0.5021, 0.3354, 0.0129], ["C", 0.6665, 0.6669, 0.0129], ["C", 0.832, 0.9985, 0.0143], ["C", 0.6724, 0.1696, 0.0123], ["C", 0.8337, 0.5019, 0.0119], ["C", 0.9991, 0.832, 0.0144], ["C", 0.0003, 0.335, 0.0139], ["Si", 0.1663, 0.6667, 0.0535], ["Si", 0.3344, 0.0003, 0.0529], ["Si", 0.1668, 0.1661, 0.055], ["Si", 0.3349, 0.5017, 0.0546], ["Si", 0.4998, 0.8339, 0.0532], ["Si", 0.5013, 0.3338, 0.0533], ["Si", 0.6669, 0.6663, 0.0534], ["Si", 0.8316, 0.9989, 0.0542], ["Si", 0.6674, 0.1667, 0.0531], ["Si", 0.8333, 0.501, 0.0531], ["Si", 0.9988, 0.8319, 0.0543], ["Si", 0.999, 0.3339, 0.0549], ["C", 0.1667, 0.5, 0.0675], ["C", 0.3333, 0.8333, 0.0675], ["C", 0.1667, 1.0, 0.0675], ["C", 0.3333, 0.3333, 0.0675], ["C", 0.5, 0.6667, 0.0675], ["C", 0.5, 0.1667, 0.0675], ["C", 0.6667, 0.5, 0.0675], ["C", 0.8333, 0.8333, 0.0675], ["C", 0.6667, 1.0, 0.0675], ["C", 0.8333, 0.3333, 0.0675], ["C", 0.0, 0.6667, 0.0675], ["C", 0.0, 0.1667, 0.0675], ["Si", 0.1667, 0.5, 0.1081], ["Si", 0.3333, 0.8333, 0.1081], ["Si", 0.1667, 1.0, 0.1081], ["Si", 0.3333, 0.3333, 0.1081], ["Si", 0.5, 0.6667, 0.1081], ["Si", 0.5, 0.1667, 0.1081], ["Si", 0.6667, 0.5, 0.1081], ["Si", 0.8333, 0.8333, 0.1081], ["Si", 0.6667, 1.0, 0.1081], ["Si", 0.8333, 0.3333, 0.1081], ["Si", 0.0, 0.6667, 0.1081], ["Si", 0.0, 0.1667, 0.1081], ["C", 0.1667, 0.6667, 0.1217], ["C", 0.3333, 0.0, 0.1217], ["C", 0.1667, 0.1667, 0.1217], ["C", 0.3333, 0.5, 0.1217], ["C", 0.5, 0.8333, 0.1217], ["C", 0.5, 0.3333, 0.1217], ["C", 0.6667, 0.6667, 0.1217], ["C", 0.8333, 0.0, 0.1217], ["C", 0.6667, 0.1667, 0.1217], ["C", 0.8333, 0.5, 0.1217], ["C", 0.0, 0.8333, 0.1217], ["C", 0.0, 0.3333, 0.1217], ["Si", 0.1667, 0.6667, 0.1622], ["Si", 0.3333, 0.0, 0.1622], ["Si", 0.1667, 0.1667, 0.1622], ["Si", 0.3333, 0.5, 0.1622], ["Si", 0.5, 0.8333, 0.1622], ["Si", 0.5, 0.3333, 0.1622], ["Si", 0.6667, 0.6667, 0.1622], ["Si", 0.8333, 0.0, 0.1622], ["Si", 0.6667, 0.1667, 0.1622], ["Si", 0.8333, 0.5, 0.1622], ["Si", 0.0, 0.8333, 0.1622], ["Si", 0.0, 0.3333, 0.1622], ["C", 1.0, 0.5, 0.1756], ["C", 0.1667, 0.8333, 0.1756], ["C", 0.0, 0.0, 0.1756], ["C", 0.1667, 0.3333, 0.1756], ["C", 0.3333, 0.6667, 0.1756], ["C", 0.3333, 0.1667, 0.1756], ["C", 0.5, 0.5, 0.1756], ["C", 0.6667, 0.8333, 0.1756], ["C", 0.5, 1.0, 0.1756], ["C", 0.6667, 0.3333, 0.1756], ["C", 0.8333, 0.6667, 0.1756], ["C", 0.8333, 0.1667, 0.1756], ["Si", 1.0, 0.5, 0.2163], ["Si", 0.1667, 0.8333, 0.2163], ["Si", 0.0, 0.0, 0.2163], ["Si", 0.1667, 0.3333, 0.2163], ["Si", 0.3333, 0.6667, 0.2163], ["Si", 0.3333, 0.1667, 0.2163], ["Si", 0.5, 0.5, 0.2163], ["Si", 0.6667, 0.8333, 0.2163], ["Si", 0.5, 1.0, 0.2163], ["Si", 0.6667, 0.3333, 0.2163], ["Si", 0.8333, 0.6667, 0.2163], ["Si", 0.8333, 0.1667, 0.2163], ["C", 0.1667, 0.6667, 0.2298], ["C", 0.3333, 0.0, 0.2298], ["C", 0.1667, 0.1667, 0.2298], ["C", 0.3333, 0.5, 0.2298], ["C", 0.5, 0.8333, 0.2298], ["C", 0.5, 0.3333, 0.2298], ["C", 0.6667, 0.6667, 0.2298], ["C", 0.8333, 0.0, 0.2298], ["C", 0.6667, 0.1667, 0.2298], ["C", 0.8333, 0.5, 0.2298], ["C", 0.0, 0.8333, 0.2298], ["C", 0.0, 0.3333, 0.2298], ["H", 0.1667, 0.6667, 0.2528], ["H", 0.3333, 0.0, 0.2528], ["H", 0.1667, 0.1667, 0.2528], ["H", 0.3333, 0.5, 0.2528], ["H", 0.5, 0.8333, 0.2528], ["H", 0.5, 0.3333, 0.2528], ["H", 0.6667, 0.6667, 0.2528], ["H", 0.8333, 0.0, 0.2528], ["H", 0.6667, 0.1667, 0.2528], ["H", 0.8333, 0.5, 0.2528], ["H", 0.0, 0.8333, 0.2528], ["H", 0.0, 0.3333, 0.2528], ["Pr", 0.0407, 0.6874, 0.6542], ["O", 0.8375, 0.3673, 0.6756], ["O", 0.8305, 0.1765, 0.6243], ["O", 0.1796, 0.8556, 0.6223], ["Pr", 0.1795, 0.6938, 0.8512], ["O", 0.4332, 0.8324, 0.8371], ["O", 0.325, 0.6532, 0.6255], ["Pr", 0.0065, 0.8961, 0.714], ["O", 0.3305, 0.1841, 0.9638], ["O", 0.9834, 0.4836, 0.6233], ["O", 0.9104, 0.2089, 0.8016], ["O", 0.5094, 0.4053, 0.852], ["Pr", 0.4221, 0.2322, 0.7293], ["O", 0.2502, 0.7687, 0.6815], ["Al", 0.2703, 0.822, 0.7177], ["O", 0.7408, 0.9095, 0.6927], ["Pr", 0.344, 0.2546, 0.8201], ["O", 0.2943, 0.0354, 0.8479], ["O", 0.7791, 0.4542, 0.906], ["O", 0.6753, 0.3045, 0.7321], ["Pr", 0.5064, 0.0476, 0.8627], ["O", 0.8386, 0.6905, 0.9628], ["O", 0.6729, 0.0438, 0.7571], ["Pr", 0.5245, 0.3731, 0.9263], ["O", 0.9903, 0.9869, 0.967], ["O", 0.1916, 0.0792, 0.9149], ["Pr", 0.4334, 0.8641, 0.7837], ["O", 0.4567, 0.198, 0.7816], ["O", 0.5073, 0.601, 0.6842], ["Pr", 0.9009, 0.2182, 0.8511], ["O", 0.6784, 0.8361, 0.9644], ["Pr", 0.3496, 0.0413, 0.6592], ["O", 0.1823, 0.6988, 0.7986], ["Pr", 0.984, 0.723, 0.781], ["O", 0.3266, 0.1776, 0.6235], ["O", 0.0929, 0.7389, 0.736], ["Pr", 0.9064, 0.4931, 0.7216], ["O", 0.8179, 0.7757, 0.7493], ["Al", 0.7434, 0.9006, 0.8881], ["O", 0.0268, 0.2934, 0.9015], ["Pr", 0.5933, 0.7335, 0.7267], ["O", 0.3144, 0.3991, 0.9128], ["Pr", 0.9174, 0.0285, 0.652], ["O", 0.9851, 0.911, 0.8086], ["Pr", 0.6997, 0.2499, 0.7815], ["O", 0.8665, 0.6504, 0.6908], ["O", 0.228, 0.7656, 0.9052], ["Pr", 0.5013, 0.6357, 0.834], ["O", 0.324, 0.663, 0.9639], ["O", 0.9911, 0.4836, 0.9636], ["Al", 0.0853, 0.2519, 0.7226], ["O", 0.5848, 0.7348, 0.8878], ["O", 0.0013, 0.1992, 0.688], ["Pr", 0.3034, 0.3768, 0.6637], ["O", 0.8719, 0.1719, 0.9648], ["O", 0.1494, 0.2349, 0.856], ["O", 0.3914, 0.7816, 0.7361], ["O", 0.6627, 0.3332, 0.963], ["Pr", 0.0977, 0.4433, 0.788], ["Al", 0.8723, 0.8022, 0.8362], ["Pr", 0.7578, 0.4749, 0.8545], ["O", 0.2717, 0.3273, 0.7165], ["O", 0.0302, 0.3682, 0.7386], ["O", 0.8383, 0.663, 0.6246], ["O", 0.8874, 0.4822, 0.7752], ["O", 0.4569, 0.289, 0.6785], ["O", 0.4883, 0.9879, 0.6245], ["Pr", 0.8413, 0.9803, 0.7788], ["O", 0.4987, 0.5035, 0.9634], ["Al", 0.8318, 0.3297, 0.6394], ["Al", 0.199, 0.3716, 0.8823], ["O", 0.7177, 0.0538, 0.8889], ["O", 0.4952, 0.496, 0.6255], ["Pr", 0.7395, 0.1318, 0.7074], ["O", 0.1422, 0.8148, 0.9653], ["Pr", 0.0978, 0.0036, 0.8723], ["O", 0.539, 0.02, 0.683], ["O", 0.8671, 0.9025, 0.914], ["Al", 0.8337, 0.8489, 0.9495], ["Pr", 0.4988, 0.8103, 0.6579], ["O", 0.9836, 0.4624, 0.8419], ["O", 0.5839, 0.7795, 0.7885], ["Pr", 0.659, 0.5076, 0.6609], ["Pr", 0.3251, 0.9821, 0.9356], ["O", 0.312, 0.453, 0.8065], ["O", 0.9705, 0.7434, 0.8589], ["O", 0.1358, 0.2918, 0.6248], ["O", 0.6825, 0.2309, 0.837], ["O", 0.8403, 0.9284, 0.8552], ["O", 0.5202, 0.159, 0.9085], ["O", 0.0703, 0.9484, 0.6664], ["Pr", 0.3884, 0.6518, 0.9173], ["Pr", 0.7511, 0.2208, 0.9288], ["O", 0.2757, 0.5508, 0.8707], ["O", 0.5226, 0.0153, 0.9631], ["O", 0.2828, 0.9969, 0.7165], ["O", 0.0171, 0.09, 0.7428], ["Pr", 0.1128, 0.2061, 0.9399], ["Pr", 0.9924, 0.6347, 0.9304], ["O", 0.7329, 0.6416, 0.8239], ["O", 0.6818, 0.3376, 0.6242], ["O", 0.6892, 0.8523, 0.6252]]}, "definitions": "The barrier for holes is the channel's valence edge less the insulator's, and that for electrons is the insulator's conduction edge less the channel's. By our own rule, the glass's valence edge passes over one filled level for every 20 anions, which in oxides usually puts it 0.2 to 0.7 eV under the highest, and with nitrogen can put it further. Its conduction edge passes over up to as many empty levels that are spread over fewer than ten atoms.", "run_times": ["r²SCAN and HSE06 on the channel's crystal in our DFT code (8 atoms): 8 s on 16 vCPUs (Intel Xeon).", "melt, quench and vibrations of the glass with PET-MAD, 6 runs (100 atoms): 2,205 to 2,374 s each on 4 vCPUs (AMD EPYC).", "r²SCAN relaxation of the glass in our DFT code, 6 runs (100 atoms): 181 to 1,459 s each on 16 vCPUs (AMD EPYC, Intel Xeon).", "levels of the glass in our DFT code, once with HSE06 and twice with dielectric-dependent PBE0, 6 runs (100 atoms): 278 to 537 s each on 16 vCPUs (AMD EPYC, Intel Xeon).", "melt and quench of the insulator on the channel with PET-MAD, 10 runs (270 atoms): 1,106 to 2,101 s each on 16 vCPUs (AMD EPYC).", "r²SCAN relaxation of the stack in our DFT code, 10 runs (366 atoms): 326 to 868 s each on 16 vCPUs (Intel Xeon)."]}